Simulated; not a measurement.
{"formula": "C3H6Cl4N3O2P3", "space_group": "Cmc2_1", "property": "relaxed structure and formation energy", "method": {"name": "r²SCAN+rVV10", "program": "dft", "known_error": "On molecular and organic crystals with hydrogen in our tests, none with a Hubbard U, it put 14 formation energies 0.1 eV per atom below their measured enthalpies, and made volumes 5% too small, on average. Its competing phases and elements may have used any of our builds. Put on one zero, their energies agreed within 0.13 meV per atom in nine of ten, but about one magnetic run in fifty ended in another state."}, "notes": ["The hull is built from a list of measured and predicted phases of these elements, in the same method. Most of those were relaxed by a learned potential and then loosely by DFT, which in a few left the potential's cell as it was.", "The formation energy leaves out zero-point energy, which matters with so much hydrogen.", "The cohesive energy is relative to free atoms, and not to free molecules.", "An organic compound can lie far above the hull and still keep, since its bonds change only over high barriers.", "The groups are judged by their atoms' distances, and leave out bonds to metals.", "A label such as C1 counts that element's sites, in the structure's order.", "The formation energy is relative to graphite, H₂ molecules, black P (measured enthalpies usually start from red P or else from white P, which lies higher), O₂ molecules, N₂ molecules and Cl₂ molecules.", "Our list of phases has no other structure of this formula, so none was compared.", "In a crystal of molecules, the gap in r²SCAN+rVV10 was typically 35 to 45% narrower than by G₀W₀ in our tests."], "structure": {"cell": {"a": 10.183, "b": 13.25, "c": 8.846}, "sites": [["C", "4a", 0, 0.0943, 0], ["C", "8b", 0.1216, 0.0352, 0.0413], ["H", "4a", 0, 0.1115, 0.8793], ["H", "4a", 0, 0.1651, 0.063], ["H", "8b", 0.1257, 0.0187, 0.1624], ["H", "8b", 0.2121, 0.0726, 0.0078], ["P", "4a", 0, 0.1326, 0.4737], ["P", "4a", 0, 0.3031, 0.6578], ["P", "4a", 0, 0.3243, 0.3476], ["O", "8b", 0.1227, 0.0608, 0.4587], ["N", "4a", 0, 0.1854, 0.6361], ["N", "4a", 0, 0.2059, 0.332], ["N", "4a", 0, 0.3731, 0.5113], ["Cl", "8b", 0.1516, 0.3437, 0.79], ["Cl", "8b", 0.1519, 0.3799, 0.2281]], "relaxed_in": "r²SCAN+rVV10", "before_relaxation": {"source": "a measured one from the Crystallography Open Database", "space_group": "Cmc2_1", "cell": {"a": 10.666, "b": 13.489, "c": 8.859}, "sites": [["C", "4a", 0, 0.0852, 0], ["C", "8b", 0.1149, 0.028, 0.0369], ["H", "4a", 0, 0.1013, 0.8933], ["H", "4a", 0, 0.1468, 0.0564], ["H", "8b", 0.1178, 0.0153, 0.1447], ["H", "8b", 0.1884, 0.0664, 0.0099], ["P", "4a", 0, 0.1359, 0.47], ["P", "4a", 0, 0.3018, 0.6534], ["P", "4a", 0, 0.3237, 0.3466], ["O", "8b", 0.1159, 0.0665, 0.4547], ["N", "4a", 0, 0.1868, 0.6326], ["N", "4a", 0, 0.208, 0.33], ["N", "4a", 0, 0.3697, 0.5079], ["Cl", "8b", 0.1428, 0.3413, 0.784], ["Cl", "8b", 0.1435, 0.3789, 0.2298]]}}, "values": {"formation_energy_eV_per_atom": -0.618, "energy_above_hull_meV_per_atom": 179, "cohesive_energy_eV_per_atom": 4.1, "band_gap_eV": 4.7, "gap_is_direct": true, "least_direct_gap_eV": 4.7, "density_g_per_cm3": 1.95, "volume_Å3_per_atom": 14.21, "magnetic_order": "none", "covalent_groups_of_non_metals_per_formula_unit": {"C3H6Cl4N3O2P3": 1}, "dimensions_of_bonding": 0, "is_polar": true, "nearest_neighbours_Å": {"C–H": 1.09, "C–O": 1.47, "P–N": 1.57, "P–O": 1.58, "P–Cl": 2.01}, "neighbours": {"C1": "2 H at 1.09 Å (109° apart) and 2 C at 1.51 Å (C–C–C 110°)", "C2": "2 H at 1.09 Å (109° apart), 1 O at 1.47 Å and 1 C at 1.51 Å (O–C–C 110°)", "H1, H2, H3 and H4": "1 C at 1.09 Å", "P1": "2 O at 1.58 Å and 2 N at 1.59 and 1.60 Å", "P2 and P3": "2 N at 1.57 to 1.59 Å (119° apart) and 2 Cl at 2.01 Å", "O": "1 C at 1.47 Å and 1 P at 1.58 Å (C–O–P 118°)", "N1, N2 and N3": "2 P at 1.57 to 1.60 Å (120 to 123° apart)", "Cl1 and Cl2": "1 P at 2.01 Å"}, "lowest_mixture_of_other_formulas": [{"formula": "NH4Cl", "space_group": "P-43m", "share_of_atoms": 0.429, "formation_energy_eV_per_atom": -0.706, "structure_is_from": "the Materials Project"}, {"formula": "PON", "space_group": "I2_12_12_1", "share_of_atoms": 0.214, "formation_energy_eV_per_atom": -1.325, "structure_is_from": "the Materials Project"}, {"formula": "PCl3", "space_group": "P2_12_12_1", "share_of_atoms": 0.159, "formation_energy_eV_per_atom": -0.875, "structure_is_by_analogy": true}, {"formula": "C", "share_of_atoms": 0.143}, {"formula": "P2O5", "space_group": "Pnma", "share_of_atoms": 0.033, "formation_energy_eV_per_atom": -2.163, "structure_is_from": "the Materials Project"}, {"formula": "P", "share_of_atoms": 0.022}], "energy_above_that_mixture_meV_per_atom": 179}, "measured": ["Measured at an unlisted temperature: a = 10.666 Å, b = 13.489 Å and c = 8.859 Å (Chemistry Central Journal, 2007; COD 1547182). The relaxed volume is 6.4% smaller. In the measured cell, the relaxed fractional coordinates put every atom but H within 0.13 Å of its measured place, and every H within 0.27 Å. A measured place of H is often rough, above all where it was found with X-rays, which hardly see H and put it too near the atom that it is bonded to.", "Measured: volume 15.17 Å³/atom (293 K, diffraction)."], "notes_on_the_results": {"notes": ["DFT reaches this structure both by itself and after a learned potential has taken the relaxation's first steps. No distortion of lower symmetry was looked for, except any that an order of spins or orbitals brings, so the crystal may be unstable against one.", "Its volume ends 6% smaller than in the measured structure from which it began. The calculation leaves out thermal and zero-point expansion.", "Through its 2 O and 2 N, P1 shares corners with 2 P (P–N–P 123°). Through their 2 N and 2 Cl, P2 and P3 each share corners with 2 P (P–N–P 120 to 123°). That count leaves out C.", "The strongest bonds, judged by their lengths, form separate C₃H₆P₃O₂N₃Cl₄ groups, and the shortest contact between those is H–N at 2.36 Å. Between atoms other than H it is O–Cl at 3.02 Å.", "The relaxed crystal is itself among the listed phases, and the Materials Project or the COD lists a sample in its space group.", "No moments survive from a start with parallel spins.", "The band gap is direct, at a point near k = (0, 0.47, 0). The conduction bands are as low at Γ, to within 0.01 eV. Here k is in the reciprocal axes of the conventional cell."]}, "run_times": {"relaxation_and_ground_state": ["The learned potential PET-MAD, first guess at the structure, which DFT may not use (42 atoms): 20 s on 4 vCPUs (AMD EPYC).", "r²SCAN+rVV10 single point, 2 runs (42 atoms, 16 k-points, spin-polarised): 13 to 15 s each on 16 vCPUs (AMD EPYC).", "r²SCAN+rVV10 relaxation, 4 runs (42 atoms): from 12 s (16 k-points, 3 steps) to 29 s (16 k-points, 10 steps) on 16 vCPUs (AMD EPYC), summing to 86 s.", "r²SCAN+rVV10 single point with band energies, 2 runs (42 atoms, 16 k-points): 13 s (bands at 12 k-points) and 22 s (bands at 35 k-points) on 16 vCPUs (AMD EPYC).", "Together these used 41 vCPU-minutes."]}}